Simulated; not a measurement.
{"formula": "Sc2Ru5B2Sb", "space_group": "P4/mbm", "property": "orbital make-up of the electronic states", "method": {"name": "r²SCAN, with Löwdin's projections of the states", "program": "our DFT code", "known_error": "In our tests on 61 crystals, our DFT code and VASP agreed within 0.05 eV on a centre and 1 point on a share nine times in ten, but another choice of orbitals often changes a share by 10 to 60% of itself, and typically moves a centre by 0.1 eV, or by 0.3 for an early metal's d and 0.7 for a metal's p."}, "notes": ["Our DFT code projects the states on free atoms' orbitals, made orthogonal by Löwdin's method, and our own script averages over energy, so counts and shares are approximate.", "A shell's centre is the mean energy of the middle 80% of its filled states, over all its element's atoms, and its marks are the means around their 10% and 90% points. Its count includes its share of the bonds, so a formally empty shell has one too.", "Energies are from the Fermi level, and states are counted down to −12 eV, or −17 for Sc 3d, B 2p, Sb 5s and Sb 5p. A shell may have gaps between its marks, so its centre is a mean and needn't be a level. Weight in a distant band can pull a mark far out, and the centre too.", "Densities of states are of both spins, and are converged to about 5%, except beside narrow peaks and in dips. Those at the Fermi level are averaged over about 0.1 eV, so beside a steep edge they take in its tail.", "The rest of the states lies in shells that aren't named, such as most elements' outer s, or in no orbital, as between the atoms. Most metals' empty p shells aren't projected on, so their neighbours' counts and shares take in part of that weight.", "The d shell of Sc is wide enough to take in part of the neighbours' states, so its weight in the filled states and at the Fermi level can be too high.", "These states are calculated without spin–orbit coupling, which would split Sb 5p."], "values": {"filled_shells": {"Sc 3d": {"electrons_per_atom": 1.7, "centre_eV": -2.09, "lower_mark_eV": -5.2, "upper_mark_eV": -0.4}, "Ru 4d": {"electrons_per_atom": 7.4, "centre_eV": -2.36, "lower_mark_eV": -5.1, "upper_mark_eV": -0.5}, "B 2p": {"electrons_per_atom": 2.4, "centre_eV": -3.83, "lower_mark_eV": -5.6, "upper_mark_eV": -1.2}, "Sb 5s": {"electrons_per_atom": 1.4, "centre_eV": -10.84, "lower_mark_eV": -12.3, "upper_mark_eV": -6.6}, "Sb 5p": {"electrons_per_atom": 3.2, "centre_eV": -4.62, "lower_mark_eV": -7.2, "upper_mark_eV": -1.8}}, "states_at_the_fermi_level_per_eV_per_atom": 0.53, "mean_states_per_eV_per_atom_in_ranges_from_the_fermi_level": {"−1.5 to 0 eV": 1.13, "−0.3 to 0 eV": 0.74, "0 to 0.3 eV": 0.4, "0 to 1.5 eV": 0.26}, "shares_at_the_fermi_level_percent": {"Ru 4d": 75, "Sc 3d": 10, "B 2p": 4, "Sb 5p": 2, "the rest": 9}, "states_at_the_fermi_level_per_eV_per_atom_of_its_element": {"Sc 3d": 0.26, "Ru 4d": 0.8, "B 2p": 0.11, "Sb 5s": 0.009, "Sb 5p": 0.12}}, "structure": {"cell": {"a": 9.462, "c": 3.059}, "sites": [["Sc", "4g", 0.1738, 0.6738, 0], ["Ru", "2c", 0, 0.5, 0.5], ["Ru", "8j", 0.0724, 0.2196, 0.5], ["B", "4g", 0.3792, 0.8792, 0], ["Sb", "2a", 0, 0, 0]], "relaxed_in": "r²SCAN", "starting_structure": "a calculated one from the Alexandria database"}, "ground_state": {"method": "r²SCAN", "program": "our DFT code", "energy_above_hull_meV_per_atom": 33, "magnetic_order": "none"}, "notes_on_the_results": {"notes": ["Within 1.5 eV of the Fermi level the density of states, per eV and atom and averaged over about 0.1 eV, is highest (1.41) at −1.05 eV. It stays above half of that from −1.98 to −0.08 eV, which reaches beyond those 1.5 eV. Within 1.5 eV of the Fermi level it is lowest (0.052) at +1.15 eV."]}, "run_times": {"this_property": ["Our DFT code, r²SCAN single point with density of states (20 atoms, 192 k-points, 1,029-point k-mesh for the density of states): 33 s on 16 vCPUs (AMD EPYC)."]}}